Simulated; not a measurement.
{"formula": "ZnBeS2", "space_group": "P-4m2", "property": "Seebeck coefficient against doping and temperature", "of": {"carriers": "holes"}, "method": {"name": "Boltzmann equation at a constant relaxation time, on r²SCAN's bands with spin–orbit coupling", "program": "The DFT code and BoltzTraP2 26.3.1", "known_error": "In our only tests with gaps over 1 eV in r²SCAN, on three oxides and TiCoSb, whose gaps reach 2.2 eV, it fell short of all 14 measured coefficients, typically by a third."}, "notes": ["BoltzTraP2 interpolated the bands from 230 k-points that symmetry leaves distinct, and misses further points near the edges by about 1 meV.", "Each mass is that of one parabolic band with as many holes and the same conductivity or Seebeck coefficient.", "The values without an axis are for grains of all orientations side by side.", "While one sign of carrier conducts, the coefficient depends on how the relaxation time changes with energy, and not on its length. The second set of values has scattering in proportion to the density of states, which in doped crystals missed measurements by more, nearly always falling short, and sometimes had the wrong sign.", "Doping only moves the Fermi level in the static crystal's bands, which is crude at 10²¹ per cm³. Phonon drag and polarons are left out, and whether the crystal can be so doped or so heated isn't calculated.", "The remaining notes are on the crystal's structure and ground state.", "The gap in r²SCAN is typically 20 to 30% too narrow, by our tests."], "caution": "Some of these results are doubtful; see the notes after them.", "values": {"net_doping_per_cm3": [1e+18, 1e+19, 1e+20, 1e+21], "seebeck_coefficient_microvolt_per_K": {"300 K": [528, 334, 158, 54], "600 K": [636, 438, 248, 106], "900 K": [705, 508, 314, 152]}, "seebeck_coefficient_with_scattering_by_density_of_states_microvolt_per_K": {"300 K": [425, 239, 101, 18], "600 K": [551, 355, 174, 47], "900 K": [617, 420, 229, 77]}, "seebeck_coefficient_by_axis_microvolt_per_K": {"a": {"300 K": [531, 337, 161, 52], "600 K": [637, 440, 249, 104], "900 K": [706, 508, 314, 152]}, "c": {"300 K": [521, 327, 152, 57], "600 K": [632, 434, 245, 110], "900 K": [705, 507, 314, 154]}}, "conductivity_over_relaxation_time_1e18_per_ohm_m_s": {"300 K": [0.039, 0.39, 3.8, 31], "600 K": [0.036, 0.36, 3.5, 30], "900 K": [0.033, 0.33, 3.2, 29]}, "conductivity_over_relaxation_time_by_axis_1e18_per_ohm_m_s": {"a": {"300 K": [0.04, 0.39, 4.0, 32], "600 K": [0.037, 0.37, 3.7, 32], "900 K": [0.034, 0.34, 3.4, 31]}, "c": {"300 K": [0.037, 0.37, 3.5, 27], "600 K": [0.033, 0.32, 3.1, 27], "900 K": [0.03, 0.29, 2.9, 26]}}, "fermi_level_below_the_valence_band_top_eV": {"300 K": [-0.08, -0.02, 0.06, 0.23], "600 K": [-0.23, -0.11, 0.02, 0.22], "900 K": [-0.42, -0.24, -0.05, 0.19]}, "conductivity_mass_in_electron_masses": {"300 K": [0.73, 0.73, 0.74, 0.92], "600 K": [0.79, 0.79, 0.81, 0.94], "900 K": [0.86, 0.86, 0.87, 0.97]}, "seebeck_mass_in_electron_masses": {"300 K": [1.3, 1.3, 1.4, 1.8], "600 K": [1.5, 1.5, 1.6, 1.9], "900 K": [1.7, 1.7, 1.8, 2.1]}, "highest_power_factor_over_relaxation_time_1e10_W_per_m_K2_s": {"300 K": 9.8, "600 K": 34, "900 K": 68}, "doping_at_that_power_factor_per_cm3": {"300 K": 2e+20, "600 K": 1e+21, "900 K": 1e+21}, "seebeck_coefficient_at_that_power_factor_microvolt_per_K": {"300 K": 128, "600 K": 106, "900 K": 152}, "gap_of_these_bands_eV": 3.49}, "structure": {"cell": {"a": 3.608, "c": 5.189}, "sites": [["Zn", "1a", 0, 0, 0], ["Be", "1c", 0.5, 0.5, 0.5], ["S", "2g", 0, 0.5, 0.2772]], "relaxed_in": "r²SCAN", "starting_structure": "a calculated one from the Open Quantum Materials Database"}, "ground_state": {"method": "r²SCAN", "program": "dft", "energy_above_hull_meV_per_atom": 32, "magnetic_order": "none"}, "notes_on_the_results": {"notes": ["The bands have a gap of 3.49 eV, against a gap of 3.52 eV without spin–orbit coupling.", "Within 0.3 eV of their top, the valence bands have maxima at Γ (one valley) and at Γ (one valley, 0.04 eV lower).", "The highest power factor is sought among the dopings of 10¹⁷ to 10²¹ per cm³ that give the coefficient the carriers' own sign, and leave the Fermi level within 0.5 eV of the gap. At 600 and 900 K it is still rising at one of those limits."]}, "run_times": {"this_property": ["r²SCAN+SOC single point with band energies, 3 runs (4 atoms, 150 k-points): from 12 s (bands at 63 k-points) to 22 s (bands at 80 k-points) on 4 vCPUs (Intel Xeon), summing to 55 s.", "BoltzTraP2, band interpolation and Boltzmann transport (4 atoms, 12 bands, 230 irreducible k-points): 4 s on 4 vCPUs (AMD EPYC).", "BoltzTraP2, band interpolation and search for valleys (4 atoms, 12 bands, 230 irreducible k-points): 3 s on 4 vCPUs (AMD EPYC).", "Together these used 4.1 vCPU-minutes."]}}